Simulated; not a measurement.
{"formula": "CaMg6Ga", "space_group": "Amm2", "property": "electric field gradients and quadrupole couplings", "method": {"name": "r²SCAN", "program": "dft", "known_error": "In our tests on 74 crystals, 83 quadrupole couplings of various elements lay typically 10% from the measured ones, and within 25% four times in five, though small ones can be far off."}, "notes": ["The gradients are for atoms at rest. Vzz is the tensor's principal value of largest size. A coupling is the size of eQVzz/h, for the isotope's tabulated quadrupole moment Q (Stone, IAEA, INDC(NDS)-0833, 2021). A site's number counts its element's sites in the structure's order."], "caution": "Some of these results are doubtful; see the notes after them.", "values": {"sites": {"Ca": {"Vzz_1e21_V_per_m2": 1.37, "asymmetry": 0.38, "isotope": "43Ca", "quadrupole_coupling_size_MHz": 1.35, "highest_NQR_line_MHz": 0.285}, "Mg1": {"Vzz_1e21_V_per_m2": 0.44, "asymmetry": 0.2, "isotope": "25Mg", "quadrupole_coupling_size_MHz": 2.13, "highest_NQR_line_MHz": 0.634}, "Mg2": {"Vzz_1e21_V_per_m2": -0.44, "asymmetry": 0.49, "isotope": "25Mg", "quadrupole_coupling_size_MHz": 2.14, "highest_NQR_line_MHz": 0.616}, "Mg3": {"Vzz_1e21_V_per_m2": -0.69, "asymmetry": 0.84, "isotope": "25Mg", "quadrupole_coupling_size_MHz": 3.31, "highest_NQR_line_MHz": 0.897}, "Mg4": {"Vzz_1e21_V_per_m2": -0.24, "asymmetry": 0.55, "isotope": "25Mg", "quadrupole_coupling_size_MHz": 1.18, "highest_NQR_line_MHz": 0.335}, "Ga": {"Vzz_1e21_V_per_m2": -6.45, "asymmetry": 0.55, "Vzz_axis": "along b (towards a neighbouring Ca)", "isotope": "69Ga", "quadrupole_coupling_size_MHz": 26.7, "highest_NQR_line_MHz": 14.0}}}, "structure": {"cell": {"a": 5.082, "b": 6.227, "c": 11.843}, "sites": [["Ca", "2a", 0, 0, 0], ["Mg", "2b", 0.5, 0, 0.1631], ["Mg", "2b", 0.5, 0, 0.6344], ["Mg", "4d", 0, 0.2477, 0.7459], ["Mg", "4e", 0.5, 0.2464, 0.3964], ["Ga", "2a", 0, 0, 0.4672]], "relaxed_in": "r²SCAN", "starting_structure": "a calculated one from the Alexandria database"}, "ground_state": {"method": "r²SCAN", "program": "dft", "energy_above_hull_meV_per_atom": 116, "magnetic_order": "none"}, "notes_on_the_results": {"notes": ["By Löwdin's projections, Ga's p orbital along the axis of Vzz holds 1.19 electrons, and the two across it 1.11 each on average. These counts move charge from anions to cations, so they compare only between sites with like neighbours, and to about 0.03 electron. In our tests an imbalance of under 0.2 electron followed the gradient poorly.", "At Ca, Mg1, Mg2, Mg3 and Mg4, a coarser mesh of k-points may change the gradient by up to a quarter, or by 0.04 × 10²¹ V/m² where it is small.", "Where the asymmetry is near 1, Vzz's sign and axis say little."]}, "run_times": {"this_property": ["r²SCAN single point with electric field gradients, 2 runs (8 atoms): 12 s (960 k-points) and 27 s (2,200 k-points) on 16 vCPUs (AMD EPYC).", "r²SCAN single point (8 atoms, 504 k-points): 30 s on 4 vCPUs (AMD EPYC).", "Together these used 12 vCPU-minutes."]}}